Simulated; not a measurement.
{"formula": "Ho3TaO7", "space_group": "C222_1", "property": "Pockels effect", "method": {"name": "r²SCAN perturbation theory for χ⁽²⁾, the Raman tensors, the Born charges and the vibrations at Γ, in a clamped cell at 0 K and at low optical frequency", "program": "Our DFT code, with our own scripts for combining those by Veithen, Gonze and Ghosez's formula", "known_error": "In our tests on ten bulk crystals with gaps over 1.5 eV in r²SCAN, a main entry was typically 16% from the measured one and 0.6 to 1.3 times it, but three or four times off against films of AlN and GaN, and other entries were rougher."}, "notes": ["r is in Voigt's notation, with x, y and z along a, b and c. Symmetry gives the entries that aren't listed, and all change sign in the inverted crystal.", "Each largest value is over all polarisations of the light and directions of the field. The field's sense, which isn't given, is the one that makes r positive, and its parts' signs follow that.", "A field E changes the refractive index n by −n³rE/2.", "The tests that give the known error had no compound of Ho.", "The values leave out spin–orbit coupling.", "The remaining notes are on the crystal's structure and ground state.", "Ho is calculated as trivalent, with its 4f electrons held in the core, so their moment and levels are left out. Its PAW file is pslibrary's, regenerated with an added f projector that was set by agreement with VASP.", "The gap in r²SCAN is usually too narrow, but the 4f levels that are left out, above all Pr's and Tb's, can really lie inside a wide gap, and make the real one narrower still.", "The ground state's values with spin–orbit coupling are our DFT code's without it, plus the changes that VASP finds in r²SCAN, since our DFT code can't add it with our PAW files that hold 4f electrons in the core."], "structure": {"cell": {"a": 7.48, "b": 10.425, "c": 7.38}, "sites": [["Ho", "4a", 0.0354, 0, 0], ["Ho", "8c", 0.2322, 0.2679, 0.759], ["Ta", "4a", 0.5019, 0, 0], ["O", "4b", 0, 0.1292, 0.25], ["O", "4b", 0, 0.5699, 0.25], ["O", "4b", 0, 0.8607, 0.25], ["O", "8c", 0.1797, 0.371, 0.0448], ["O", "8c", 0.2063, 0.377, 0.4757]], "relaxed_in": "r²SCAN", "starting_structure": "a calculated one from the Materials Project"}, "values": {"largest_r_pm_per_V": 0.72, "largest_n3r_pm_per_V": 6.14, "largest_n3r_over_the_permittivity_along_the_field_pm_per_V": 0.28, "of_the_largest_r": {"light_polarised": "at θ = 45° from z and φ = 90° from x", "field": "along a", "electrons_part_pm_per_V": 0.04, "ions_part_pm_per_V": 0.67, "clamped_permittivity_along_the_field": 21.7, "vibrations_that_give_most": [{"frequency_cm-1": 167, "part_pm_per_V": 0.51, "kinetic_energy": "63% on Ho, 19% on Ta and 18% on O"}, {"frequency_cm-1": 365, "part_pm_per_V": -0.33, "kinetic_energy": "100% on O"}, {"frequency_cm-1": 119, "part_pm_per_V": 0.29, "kinetic_energy": "87% on Ho"}]}, "r_pm_per_V": {"r41": 0.72, "r63": -0.52, "r52": 0.07}, "electrons_parts_pm_per_V": {"r41": 0.04, "r63": 0.04, "r52": 0.04}, "ions_parts_pm_per_V": {"r41": 0.67, "r63": -0.56, "r52": 0.02}, "refractive_indices_for_light_polarised": {"along a": 2.065, "along b": 2.067, "along c": 2.022}}, "ground_state": {"method": "r²SCAN", "program": "our DFT code", "energy_above_hull_meV_per_atom": 0, "magnetic_order_without_4f_moments": "none"}, "notes_on_the_results": {"notes": ["The electrons' response keeps r²SCAN's own gap, which is about 4.1 eV on its k-mesh, though a mesh can miss the band edges. The cell is clamped, as above its acoustic resonances, so the part that a piezoelectric strain adds is left out.", "The product n³r is largest for about the same light and field as r.", "The ratio of n³r to the clamped permittivity along the field is largest for about the same light and field as r."]}, "run_times": {"this_property": ["Our DFT code, r²SCAN DFPT Raman tensors and χ⁽²⁾ with their ground state (22 atoms, 3×3×3 k-mesh, 4×4×4 k-mesh for the field's response in a reduced basis): 11 min on 16 vCPUs (AMD EPYC).", "Our DFT code, r²SCAN DFPT Γ-point phonons, permittivity and Born charges with their ground state (22 atoms, 36 k-points, 144-point k-mesh for the field's response in a reduced basis): 8.2 min on 16 vCPUs (AMD EPYC).", "Together these used 5.1 vCPU-hours."]}}